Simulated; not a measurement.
{"formula": "BaAg3F6", "space_group": "Cmmm", "property": "refractive index and optical absorption", "method": {"name": "r²SCAN by independent particles, moved to HSE06's gap, without excitons, local fields, phonons or spin–orbit coupling", "program": "dft", "known_error": "We have no test on magnets, and in our tests on 54 other crystals with direct gaps over 1.2 eV, it missed the refractive index measured below the gap by 3% on average."}, "notes": ["The onsets share the error of HSE06's gap. We have no test on such magnets, and in our tests on 44 magnetic insulators of 3d metals HSE06 missed the measured gap by 0.7 eV on average.", "The remaining notes are on the crystal's structure and ground state.", "r²SCAN can choose the wrong magnetic order, or give one to a crystal that really has none."], "caution": "Some of these results are doubtful; see the notes after them.", "values": {"refractive_index_at_long_wavelengths": 1.96, "electronic_permittivity": 3.83, "refractive_index_at_589_nm": 1.01, "refractive_index_at_589_nm_by_polarisation": {"along a": 1.0, "along b": 1.22, "along c": 0.76}, "birefringence_at_long_wavelengths": 0.226, "birefringence_at_589_nm": 0.459, "abbe_number": null, "onset_of_direct_absorption_at_1_per_μm_eV": 1.42, "onset_above_band_gap_eV": 0.0, "onset_of_direct_absorption_at_10_per_μm_eV": 1.46, "direct_absorption_at_589_nm_per_μm": 5.1, "efficiency_of_an_ideal_solar_cell_0.5_μm_thick_by_direct_absorption_percent": 31.3}, "structure": {"cell": {"a": 7.766, "b": 11.432, "c": 4.081}, "sites": [["Ag", "2a", 0, 0, 0], ["Ag", "4f", 0.25, 0.25, 0.5], ["Ba", "2b", 0.5, 0, 0], ["F", "4j", 0, 0.3591, 0.5], ["F", "8p", 0.1991, 0.1242, 0]], "relaxed_in": "r²SCAN", "starting_structure": "a calculated one from the Alexandria database"}, "ground_state": {"method": "r²SCAN", "program": "dft", "energy_above_hull_meV_per_atom": 57, "magnetic_order": "antiferromagnetic"}, "notes_on_the_results": {"notes": ["Every transition is moved up by 1.02 eV, which makes the least direct gap 1.42 eV, as in HSE06. That is also its band gap.", "The transition across r²SCAN's least direct gap is weak: its Kane energy 2|p|²/m is 0.03 eV, as a mean over polarisations (0.00 along a, 0.00 along b and 0.09 along c). No transition at that point up to 3.0 eV higher has a mean Kane energy of 1 eV. But absorption is strong just above that gap, so the transition across the least direct gap doesn't describe the edge.", "Some polarisation reaches 1 per μm at 1.42 eV, and at 1.62 eV all of them do, a spread of 0.20 eV. By axis, it is first reached at 1.62 eV along a, 1.53 eV along b and 1.42 eV along c.", "Up to 8 eV, the mean ε₂, smoothed by 0.1 eV, has peaks of 6.9 at 1.7 eV, 0.86 at 2.8 eV, 1.3 at 5.5 eV and 1.6 at 7.7 eV.", "Light of 589 nm lies above the direct gap, so the index there is the real part of a complex one, which we haven't tested and which can change fast with the wavelength. The mean index rises by 0.0510 from 656 to 486 nm, for an Abbe number of 0.9, which doesn't count, since the crystal absorbs at or near those wavelengths.", "Sunlight (AM1.5G) offers 32.2 mA/cm² above the band gap of 1.42 eV, of which a film 500 nm thick on a mirror, with no reflection at its front, absorbs 30.4. With only the radiative loss of a perfect absorber with that gap, a film's efficiency would be 31.3%. That is as uncertain as the absorption near the edge.", "The shift exceeds the gap that it corrects, so the strength of the absorption near the edge is uncertain. Where that absorption is strong, the index is uncertain too, even at long wavelengths. In a magnet one shift for all transitions is crude, and those within an ion's own shell, which colour many such crystals, are missing.", "The remaining notes are on the crystal's structure and ground state.", "Without a U, the gap in r²SCAN of a compound with moments on an open d shell can be several times too narrow."]}, "run_times": {"this_property": ["HSE06 single point with band energies (20 atoms, 3×3×3 k-mesh, bands at 6 k-points, spin-polarised): 50 s on 16 vCPUs (AMD EPYC).", "r²SCAN single point with independent-particle optics (20 atoms, 294 k-points, 191 bands, k·p interpolation between the k-points, spin-polarised): 2.3 min on 16 vCPUs (AMD EPYC).", "r²SCAN single point with independent-particle optics (20 atoms, 294 k-points, 1 k-point for the optics, 35 empty bands, spin-polarised): 48 s on 16 vCPUs (AMD EPYC).", "Together these used 63 vCPU-minutes."]}}